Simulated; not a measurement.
{"material": "amorphous SiO₂/largely crystalline HfO₂ with an oxide layer of 75% Yb and 25% Ba", "family": "dipole layers between amorphous silica and largely crystalline hafnia", "design": {"dopant": "Ba", "codopant": "Yb", "share": 75}, "added_cations_1e14_per_cm2": {"Ba": 1.81, "Yb": 5.44}, "method": "Learned potentials made this structure. NEP89 quenched the two films, and PET-MAD relaxed them, and then, with every mass set to 25 u, melted the middle of the stack at 5000 K, held it at 3200 K for 4.5 ps, cooled it to 1400 K in 9 ps and then to 100 K, and relaxed it. r²SCAN in VASP at 420 eV (PAW, Γ point, dipole correction) then relaxed it for up to 12 steps, towards 0.12 eV/Å. Atoms tagged 0 stayed where the potentials put them, and those tagged 2 moved as one body. A threshold shift is the vacuum step of a blank, which is the same stack with a layer of HfO₂, less this stack's. The learned potential is poor for open 4f shells, so it melted Lu in place of Yb, and only the DFT relaxation tells the two apart. There Yb is trivalent, with its 4f electrons held in the core, so their levels are left out of the gap. Our DFT code has no PAW file of Eu, Gd or Yb with 4f in the core, so VASP calculated these cells. The undoped ones are our DFT code's.", "check_against_measurements": "This method missed its check: for six elements, differences between mean shifts were 0.32 V off, where 0.25 was allowed and predicting no change gives 0.44. That supports a large change's direction, and not its size. The other quantities are unchecked. No measured shift was compared for Ba. No measured shift was compared for Yb.", "limits": "There is no silicon channel, gate metal or fixed charge, and the layer was put at the interface by hand. The potentials have no explicit long-range electrostatics. PET-MAD's energies favour large dipoles more than r²SCAN's do, so it probably exaggerates differences between layers. The slab's free faces can set its gap. The melt's height is fixed by an assumed volume for each oxide, which the added thickness mostly repeats.", "note": "This is one small glass. Its step scatters from glass to glass by 0.6 to 1.2 V, depending on the layer, so only the mean of many is a prediction. A state's shares are of its weight inside VASP's PAW spheres, and another division would give other shares.", "zero_of_the_shifts": "The blank only adds HfO₂ to HfO₂, which should shift nothing, yet its vacuum step lies 0.26 ± 0.05 V from that of the stack with no layer, for an unknown cause. So the zero of these shifts is unsure by about that much, and those from the blank were mostly more negative than the measured ones.", "threshold_shift_of_all_cells_V": {"mean": -0.688, "standard_error": 0.084, "cells": 128, "mean_from_the_stack_with_no_layer": -0.423}, "r2SCAN": {"vacuum_step_hafnia_less_silica_eV": -0.045, "slab_gap_eV": 3.921, "highest_filled_state_shares": {"Si": 0.0, "O": 0.94, "Hf": 0.05, "Yb": 0.0, "Ba": 0.0}, "lowest_empty_state_shares": {"Si": 0.2, "O": 0.48, "Hf": 0.04, "Yb": 0.27, "Ba": 0.02}, "threshold_shift_V": -1.796, "largest_force_left_eV_per_angstrom": 0.141, "dopants": {"Ba": {"effective_coordination_number": 5.0, "oxygen_bond_angstrom": 2.719, "share_of_its_oxygens_on_Si": 0.4, "share_of_its_oxygens_on_Hf": 0.7}, "Yb": {"effective_coordination_number": 5.39, "oxygen_bond_angstrom": 2.216, "share_of_its_oxygens_on_Si": 0.57, "share_of_its_oxygens_on_Hf": 0.57}}, "Si_O_Si_bridges": 41, "oxygens_on_one_Si": 14, "O_O_bonds": 0}, "structure_from_the_learned_potentials": {"cell_angstrom": [10.5, 10.5, 29.0], "elements": "Si O O O O Si Si O O O Si O Si O O Si Si O Si Si O O O O O O O Si O O Si O O O O O O O Si O Si Si O O Si O Si O O O O Si O O O O Si O O O Si O O Si O O Si O O Si Si Si O O O O Hf O O Hf Hf O O O O O Hf O O O O O Hf O O O Hf O O O O O O Hf O O Hf Hf Hf O O O O O Hf O O Hf Hf Hf O O Hf O O Hf O O O O Hf Hf O O Hf O Hf O Hf Hf O Hf Hf O Yb O O Ba Yb Yb O O O O Yb Ba O Yb Yb O O O O", "tags": "1111101001001000110101010100110100111100100110101001001000011110010110111121112112111211121211222122111121221212211111122222212121221122221222221111111111111111111", "positions_angstrom": [[6.487, 4.013, 15.019], [6.752, 9.217, 12.075], [2.616, 5.832, 12.258], [8.336, 8.788, 14.492], [7.84, 4.852, 14.789], [1.683, 9.349, 5.772], [9.136, 6.979, 9.445], [3.358, 4.165, 8.368], [4.925, 0.256, 5.53], [8.635, 8.282, 10.204], [9.61, 0.079, 5.957], [5.833, 0.377, 7.997], [2.969, 1.906, 11.384], [0.012, 7.313, 8.649], [5.95, 8.423, 5.201], [5.747, 9.278, 8.267], [7.834, 2.739, 9.739], [0.162, 4.636, 12.425], [7.364, 8.308, 6.045], [6.607, 5.095, 11.108], [2.105, 6.207, 7.616], [9.226, 6.746, 13.124], [8.967, 1.576, 5.779], [8.382, 1.495, 13.12], [4.511, 8.769, 7.321], [5.507, 8.92, 9.796], [7.072, 8.589, 7.628], [4.584, 9.181, 5.727], [7.278, 1.509, 10.761], [0.644, 8.98, 12.028], [1.116, 0.447, 8.078], [7.808, 4.741, 12.137], [8.209, 4.13, 6.469], [3.106, 8.949, 5.049], [6.324, 7.738, 15.722], [2.382, 3.347, 11.94], [6.828, 4.016, 9.871], [5.067, 4.975, 11.706], [8.014, 2.541, 6.701], [8.266, 6.064, 8.369], [6.968, 9.192, 15.266], [0.682, 6.831, 7.244], [0.907, 7.991, 6.166], [9.703, 0.305, 11.213], [5.976, 8.163, 11.141], [1.533, 2.036, 8.063], [8.78, 1.572, 11.589], [8.243, 2.182, 8.273], [1.531, 4.984, 10.016], [2.145, 10.183, 7.084], [6.48, 2.259, 6.293], [0.767, 10.268, 11.089], [10.131, 0.107, 7.514], [10.202, 5.732, 6.588], [9.221, 2.853, 10.656], [7.892, 6.78, 5.876], [8.597, 5.654, 6.819], [3.987, 2.076, 7.103], [8.492, 9.428, 5.637], [9.513, 5.894, 10.592], [1.558, 4.718, 11.613], [3.709, 6.342, 9.85], [6.658, 6.69, 10.76], [5.31, 1.259, 6.734], [0.48, 10.253, 5.078], [3.409, 1.994, 9.823], [3.064, 2.584, 8.301], [1.191, 10.244, 9.535], [4.604, 7.641, 11.926], [2.675, 5.5, 8.936], [3.994, 6.223, 11.456], [9.277, 5.494, 12.128], [7.311, 0.231, 20.317], [0.158, 6.923, 16.013], [2.04, 9.278, 22.137], [5.614, 0.092, 18.385], [4.666, 6.612, 16.493], [2.092, 0.565, 18.502], [9.038, 9.278, 22.135], [0.274, 10.023, 18.276], [1.427, 6.685, 17.514], [3.79, 8.952, 23.95], [1.803, 8.561, 18.18], [4.09, 2.398, 15.86], [7.341, 10.016, 16.62], [2.035, 1.306, 21.935], [3.838, 4.102, 18.662], [0.249, 2.984, 20.263], [7.196, 2.75, 19.975], [5.539, 4.027, 22.135], [5.361, 2.772, 18.257], [9.04, 4.03, 22.139], [5.585, 6.6, 19.795], [3.687, 10.49, 16.609], [3.788, 1.259, 23.89], [0.288, 6.512, 23.9], [3.79, 10.391, 22.419], [6.917, 3.08, 16.324], [7.289, 6.51, 23.895], [2.04, 4.03, 22.134], [9.359, 8.568, 18.439], [7.055, 7.98, 19.606], [3.923, 10.456, 20.272], [3.642, 9.605, 18.433], [0.292, 3.7, 23.949], [7.208, 5.358, 20.139], [5.539, 7.806, 23.525], [0.288, 10.393, 22.42], [5.505, 1.509, 19.908], [7.288, 3.7, 23.951], [0.263, 0.311, 20.212], [0.288, 8.954, 23.949], [9.037, 1.306, 21.939], [3.742, 2.666, 20.203], [2.344, 1.621, 16.578], [9.012, 3.232, 18.21], [4.162, 1.669, 12.437], [9.078, 1.954, 19.864], [7.243, 4.06, 18.297], [9.038, 7.806, 23.526], [9.04, 6.558, 21.941], [3.79, 6.51, 23.897], [5.538, 2.555, 23.525], [5.536, 1.305, 21.939], [0.288, 1.26, 23.892], [1.849, 1.924, 19.986], [7.287, 8.952, 23.95], [2.198, 2.998, 18.08], [5.537, 6.553, 21.942], [5.119, 4.965, 15.188], [9.039, 2.555, 23.525], [2.038, 7.807, 23.529], [0.407, 6.072, 19.014], [3.955, 5.373, 20.231], [0.289, 5.145, 22.426], [5.54, 9.277, 22.133], [3.79, 5.144, 22.424], [7.29, 1.259, 23.896], [7.571, 9.65, 18.64], [7.29, 5.142, 22.424], [2.038, 6.558, 21.944], [2.039, 2.555, 23.521], [7.29, 10.393, 22.422], [3.789, 3.701, 23.949], [6.187, 1.012, 12.839], [3.11, 7.496, 15.829], [5.497, 5.375, 18.082], [9.54, 2.427, 15.704], [5.64, 1.154, 16.484], [8.916, 8.697, 12.272], [1.729, 2.627, 14.944], [9.024, 0.643, 18.301], [5.96, 2.909, 13.917], [6.007, 10.345, 14.587], [3.648, 3.326, 14.108], [1.512, 8.844, 14.623], [1.796, 0.846, 11.729], [8.575, 6.662, 15.578], [8.936, 6.666, 19.428], [8.14, 5.83, 17.573], [0.641, 0.325, 16.399], [3.029, 5.455, 17.346], [4.588, 7.794, 18.338]]}, "structure_after_r2SCAN": {"cell_angstrom": [10.5, 10.5, 29.0], "elements": "Si O O O O Si Si O O O Si O Si O O Si Si O Si Si O O O O O O O Si O O Si O O O O O O O Si O Si Si O O Si O Si O O O O Si O O O O Si O O O Si O O Si O O Si O O Si Si Si O O O O Hf O O Hf Hf O O O O O Hf O O O O O Hf O O O Hf O O O O O O Hf O O Hf Hf Hf O O O O O Hf O O Hf Hf Hf O O Hf O O Hf O O O O Hf Hf O O Hf O Hf O Hf Hf O Hf Hf O Yb O O Ba Yb Yb O O O O Yb Ba O Yb Yb O O O O", "tags": "1111101001001000110101010100110100111100100110101001001000011110010110111121112112111211121211222122111121221212211111122222212121221122221222221111111111111111111", "positions_angstrom": [[6.985, 3.968, 14.812], [6.881, 9.155, 12.051], [2.67, 5.811, 12.248], [8.78, 8.838, 14.362], [8.381, 4.758, 14.588], [1.683, 9.349, 5.772], [9.151, 6.945, 9.45], [3.358, 4.165, 8.368], [4.925, 0.256, 5.53], [8.65, 8.249, 10.196], [9.61, 0.079, 5.957], [5.833, 0.377, 7.997], [3.129, 1.898, 11.371], [0.012, 7.313, 8.649], [5.95, 8.423, 5.201], [5.747, 9.278, 8.267], [7.895, 2.72, 9.749], [0.214, 4.566, 12.393], [7.364, 8.308, 6.045], [6.629, 5.07, 11.076], [2.105, 6.207, 7.616], [9.358, 6.745, 13.021], [8.967, 1.576, 5.779], [8.616, 1.431, 13.067], [4.511, 8.769, 7.321], [5.538, 8.923, 9.801], [7.072, 8.589, 7.628], [4.584, 9.181, 5.727], [7.446, 1.439, 10.744], [0.821, 8.906, 11.931], [1.116, 0.447, 8.078], [7.836, 4.746, 12.092], [8.209, 4.13, 6.469], [3.106, 8.949, 5.049], [6.814, 7.708, 15.574], [2.471, 3.312, 11.877], [6.841, 3.951, 9.875], [5.093, 4.952, 11.697], [8.014, 2.541, 6.701], [8.266, 6.064, 8.369], [7.409, 9.184, 15.144], [0.682, 6.831, 7.244], [0.907, 7.991, 6.166], [9.933, 0.321, 11.15], [6.061, 8.138, 11.121], [1.533, 2.036, 8.063], [8.977, 1.551, 11.537], [8.243, 2.182, 8.273], [1.55, 4.981, 10.02], [2.145, 10.183, 7.084], [6.48, 2.259, 6.293], [0.974, 10.229, 11.064], [10.131, 0.107, 7.514], [10.202, 5.732, 6.588], [9.319, 2.864, 10.604], [7.892, 6.78, 5.876], [8.597, 5.654, 6.819], [3.987, 2.076, 7.103], [8.492, 9.428, 5.637], [9.539, 5.824, 10.55], [1.624, 4.676, 11.613], [3.726, 6.344, 9.836], [6.66, 6.648, 10.676], [5.31, 1.259, 6.734], [0.48, 10.253, 5.078], [3.474, 1.969, 9.784], [3.064, 2.584, 8.301], [1.323, 10.227, 9.499], [4.676, 7.623, 11.918], [2.675, 5.5, 8.936], [4.036, 6.219, 11.436], [9.333, 5.44, 12.101], [7.89, 0.19, 20.101], [0.657, 6.891, 15.762], [2.61, 9.222, 21.901], [6.136, 0.04, 18.223], [5.166, 6.57, 16.335], [2.616, 0.508, 18.276], [9.609, 9.222, 21.899], [0.811, 9.967, 18.062], [1.96, 6.639, 17.242], [4.361, 8.896, 23.713], [2.328, 8.511, 17.913], [4.579, 2.359, 15.645], [7.823, 10.021, 16.466], [2.606, 1.25, 21.699], [4.378, 4.055, 18.472], [0.803, 2.894, 20.02], [7.732, 2.693, 19.756], [6.11, 3.97, 21.899], [5.892, 2.72, 18.054], [9.61, 3.974, 21.903], [6.137, 6.549, 19.58], [4.213, 10.464, 16.435], [4.359, 1.203, 23.654], [0.859, 6.455, 23.664], [4.361, 10.335, 22.183], [7.4, 3.035, 16.112], [7.86, 6.454, 23.659], [2.611, 3.974, 21.898], [9.885, 8.523, 18.207], [7.588, 7.926, 19.348], [4.433, 10.41, 20.059], [4.159, 9.559, 18.233], [0.862, 3.644, 23.712], [7.761, 5.313, 19.905], [6.109, 7.75, 23.289], [0.859, 10.337, 22.184], [6.042, 1.471, 19.706], [7.858, 3.644, 23.714], [0.826, 0.23, 19.991], [0.859, 8.898, 23.712], [9.607, 1.25, 21.702], [4.299, 2.615, 19.996], [2.853, 1.588, 16.387], [9.524, 3.182, 17.998], [4.393, 1.726, 12.35], [9.619, 1.897, 19.65], [7.767, 4.011, 18.107], [9.609, 7.75, 23.29], [9.611, 6.501, 21.705], [4.361, 6.454, 23.661], [6.109, 2.498, 23.289], [6.107, 1.249, 21.703], [0.859, 1.204, 23.656], [2.41, 1.849, 19.774], [7.858, 8.895, 23.714], [2.764, 2.932, 17.893], [6.107, 6.497, 21.706], [5.657, 4.965, 15.019], [9.61, 2.499, 23.288], [2.609, 7.751, 23.293], [0.945, 6.046, 18.74], [4.519, 5.327, 20.018], [0.86, 5.089, 22.19], [6.111, 9.22, 21.897], [4.361, 5.088, 22.188], [7.86, 1.203, 23.66], [8.117, 9.613, 18.448], [7.86, 5.086, 22.187], [2.608, 6.501, 21.708], [2.61, 2.499, 23.285], [7.861, 10.337, 22.186], [4.36, 3.645, 23.713], [6.404, 0.98, 12.764], [3.612, 7.403, 15.607], [6.03, 5.322, 17.879], [10.012, 2.348, 15.554], [6.135, 1.14, 16.35], [9.106, 8.704, 12.221], [2.198, 2.677, 14.833], [9.586, 0.594, 18.084], [6.351, 2.913, 13.712], [6.405, 10.309, 14.487], [4.074, 3.41, 14.004], [1.997, 8.817, 14.44], [2.046, 0.743, 11.739], [9.057, 6.614, 15.412], [9.481, 6.623, 19.196], [8.669, 5.765, 17.358], [1.183, 0.276, 16.182], [3.556, 5.395, 17.152], [5.086, 7.738, 18.143]]}, "run_times": ["melt and quench of 2 cells with the learned potential PET-MAD, 64 runs (163 atoms): 3,443 to 9,035 s each on 4 vCPUs (AMD EPYC, Intel Xeon).", "r²SCAN relaxation in VASP, 128 runs (163 atoms): 1,469 to 5,126 s each on 16 vCPUs (AMD EPYC, Intel Xeon).", "HSE06 single point in VASP, 4 runs (163 atoms): 1,320 to 2,649 s each on 16 vCPUs (AMD EPYC, Intel Xeon)."]}